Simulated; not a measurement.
{"formula": "Y5Mg", "space_group": "C2/m", "property": "magnetic ground state among collinear orders", "method": {"name": "r²SCAN", "program": "dft", "known_error": "On metals with no moment on V to Ni or in an f shell in our tests, it told rightly whether a magnet has a net moment or is an antiferromagnet in 4 of 7, gave moments to 7 of 18 that have no magnetic order, and made weak magnets' moments several times too large. Its competing phases and elements may have used any of our builds. Put on one zero, their energies agreed within 0.13 meV per atom in nine of ten, but about one magnetic run in fifty ended in another state."}, "notes": ["The moments are spins alone, and a site's is that within a sphere whose radius is about 0.4 of its atom's shortest bond.", "A label such as Y2 counts that element's sites, in the structure's order."], "caution": "Some of these results are doubtful; see the notes after them.", "values": {"magnetic_order": "antiferromagnetic", "kind_of_order_is_decided_in_this_method": true, "net_moment_μB_per_formula_unit": 0.0, "site_moments_μB": {"Y2": [0.15, -0.15]}, "list_of_orders": [{"order": "weak moments", "energy_meV_per_magnetic_atom": -11.1}, {"order": "spins opposed in all of the Y1–Y1 pairs at 6.59 Å (0.2 μB on Y)", "energy_meV_per_magnetic_atom": -5.5}, {"order": "no moments", "energy_meV_per_magnetic_atom": 0}]}, "structure": {"cell": {"a": 11.993, "b": 5.474, "c": 6.869, "beta": 123.13}, "sites": [["Y", "2a", 0, 0, 0], ["Y", "4i", 0.3056, 0, 0.6622], ["Y", "4i", 0.3531, 0, 0.1972], ["Mg", "2c", 0, 0, 0.5]], "relaxed_in": "r²SCAN", "starting_structure": "a calculated one from the Alexandria database"}, "ground_state": {"method": "r²SCAN", "program": "dft", "energy_above_hull_meV_per_atom": 66}, "notes_on_the_results": {"notes": ["By their coarse meshes of k-points, the list's energies can be several meV off.", "Another structure of this formula, one from Alexandria in space group P4/mmm, lies 32 meV per atom below the crystal.", "Spins are opposed in all of the Y2–Y2 pairs at 3.31 Å and in all at 4.43 Å. The spins form alternating (001) layers, 1.9 to 3.9 Å apart. Only some starts reach its moments, and DFT often gives such a metal moments that the real one lacks, so this one's may not be real.", "This is the lowest state found from nine collinear starts. The list's distances and energies, per magnetic atom, are from rougher runs with fewer k-points, on the structure relaxed from parallel spins. With the two compared states relaxed and with the full k-points, this state lies 11.6 meV per magnetic atom below the state without moments. The atoms that count as magnetic here are 2/5 of the Y."]}}